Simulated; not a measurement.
{"formula": "Hf3ZrO8", "space_group": "I-42m", "property": "band gap under pressure", "method": {"name": "r²SCAN, from cells of slightly less and more volume with the shape and atoms relaxed, at 0 K", "program": "dft", "known_error": "In our tests of r²SCAN on nine mostly stiff crystals without moments, the gap's dE/d ln V was on average 1.0 eV from the measured one and its dE/dP 7 meV per GPa, though a soft crystal's error per GPa can be many times that."}, "notes": ["The slopes leave out spin–orbit coupling, which can change them.", "The remaining notes are on the crystal's structure and ground state.", "The gap in r²SCAN is typically 20 to 30% too narrow, by our tests."], "caution": "Some of these results are doubtful; see the notes after them.", "values": {"gap_slope_with_pressure_meV_per_GPa": null, "gap_slope_with_log_volume_eV": null, "least_direct_gap_slope_with_log_volume_eV": null, "hydrostatic_bulk_modulus_GPa": 191}, "structure": {"cell": {"a": 5.067, "c": 10.419}, "sites": [["Hf", "2a", 0, 0, 0], ["Hf", "4d", 0, 0.5, 0.25], ["Zr", "2b", 0, 0, 0.5], ["O", "8i", 0.2487, 0.2487, 0.0985], ["O", "8i", 0.2498, 0.2498, 0.3478]], "relaxed_in": "r²SCAN", "starting_structure": "an ordered model of a disordered alloy, made by putting other elements into a structure from the Materials Project or the Crystallography Open Database and relaxing it with the learned potential PET-OMat"}, "ground_state": {"method": "r²SCAN", "program": "dft", "energy_above_hull_meV_per_atom": 43, "band_gap_eV": 5.04, "band_gap_with_spin_orbit_eV": 5.04, "magnetic_order": "none"}, "notes_on_the_results": {"notes": ["With 2% less and more volume (steps of 0.02 in ln V), and the shape and atoms relaxed, the pressure changes by +4.05 and −3.58 GPa, which is a bulk modulus of 191 GPa. Each 1% of volume changes a by 0.24% and c by 0.52%.", "The r²SCAN gap changes by −18 meV when squeezed and by −12 meV when stretched. Those make no single slope. The squeezed side alone gives a dE/d ln V of 0.88 eV and the stretched side −0.61, and neither counts as a result.", "The least direct gap changes by −41 meV when squeezed and by +32 meV when stretched. Those make no single slope. The squeezed side alone gives a dE/d ln V of 2.06 eV and the stretched side 1.60, and neither counts as a result."]}, "run_times": {"this_property": ["r²SCAN relaxation in a fixed cell, 5 runs (12 atoms, 288 k-points): from 7 s (1 step) to 14 s (5 steps) on 16 vCPUs (AMD EPYC), summing to 51 s.", "r²SCAN single point with band energies, 3 runs (12 atoms, 75 k-points, bands at 21 k-points): 9 to 10 s each on 4 vCPUs (AMD EPYC), summing to 29 s.", "Together these used 16 vCPU-minutes."]}}